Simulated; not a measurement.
{"series": "Permittivity and gap: perovskite CaZrO₃, as a (hkl) film at 0% biaxial strain", "what_changes": "the film's plane", "about": "These values are gathered from the members' own records, and the series may have further members that aren't given here. A pair of members is compared in the methods that have both. The methods disagree on it if two put it in opposite orders, each by more than any stated margin, and it's otherwise too close to tell if one is within that margin. Signs are counted likewise. A percentage is null where the mean size is within the margin. Agreement between methods doesn't show that they're right.", "quantities": [{"quantity": "1000 over the static permittivity normal to the film", "methods_and_checks": ["DFT in VASP at 0 K, in small ordered cells, from structures that the learned potential PET-MAD proposed. Each functional has its own relaxations. A ferroelectric cell's permittivity is that of one frozen domain. So a dopant or strain that makes it more polar can lower it here, and yet raise it at room temperature, by bringing the Curie point nearer. No such permittivity has a check against measurements. Of the checks against measurements that bear on such cells, r²SCAN+rVV10 passed 2 and missed 1, as the members' records say."], "members": [{"member": "(001)", "r²SCAN+rVV10": 34.2, "PBEsol": 31.8, "LDA": 35.4}, {"member": "(110)", "r²SCAN+rVV10": 22.7, "PBEsol": 19.3, "LDA": 21.0}, {"member": "(111)", "r²SCAN+rVV10": 25.7, "PBEsol": 23.0, "LDA": 25.4}], "agreement": {"margin": 0.5, "all methods": {"on_each_member's_sign": {"agree": 3, "disagree": 0}, "on_each_pair's_order": {"agree": 3, "disagree": 0}}, "PBEsol against r²SCAN+rVV10": {"on_each_member's_sign": {"agree": 3, "disagree": 0}, "on_each_pair's_order": {"agree": 3, "disagree": 0}, "mean_difference": -2.83, "mean_absolute_difference_as_percent_of_the_mean_size": 10.3, "mean_absolute_difference_in_changes_between_members_as_percent_of_their_mean_size": 8.7}, "LDA against r²SCAN+rVV10": {"on_each_member's_sign": {"agree": 3, "disagree": 0}, "on_each_pair's_order": {"agree": 3, "disagree": 0}, "mean_difference": -0.267, "mean_absolute_difference_as_percent_of_the_mean_size": 3.9, "mean_absolute_difference_in_changes_between_members_as_percent_of_their_mean_size": 25.2}}}, {"quantity": "1000 over the mean static permittivity", "methods_and_checks": ["DFT in VASP at 0 K, in small ordered cells, from structures that the learned potential PET-MAD proposed. Each functional has its own relaxations. A ferroelectric cell's permittivity is that of one frozen domain. So a dopant or strain that makes it more polar can lower it here, and yet raise it at room temperature, by bringing the Curie point nearer. No such permittivity has a check against measurements. Of the checks against measurements that bear on such cells, r²SCAN+rVV10 passed 2 and missed 1, as the members' records say."], "members": [{"member": "(001)", "r²SCAN+rVV10": 27.6, "PBEsol": 24.8, "LDA": 27.5}, {"member": "(110)", "r²SCAN+rVV10": 26.0, "PBEsol": 22.9, "LDA": 25.1}, {"member": "(111)", "r²SCAN+rVV10": 25.7, "PBEsol": 22.8, "LDA": 25.4}], "agreement": {"margin": 0.4, "all methods": {"on_each_member's_sign": {"agree": 3, "disagree": 0}, "on_each_pair's_order": {"agree": 2, "disagree": 0, "too_close_to_tell": 1}}, "PBEsol against r²SCAN+rVV10": {"on_each_member's_sign": {"agree": 3, "disagree": 0}, "on_each_pair's_order": {"agree": 2, "disagree": 0, "too_close_to_tell": 1}, "mean_difference": -2.93, "mean_absolute_difference_as_percent_of_the_mean_size": 11.1, "mean_absolute_difference_in_changes_between_members_as_percent_of_their_mean_size": 15.8}, "LDA against r²SCAN+rVV10": {"on_each_member's_sign": {"agree": 3, "disagree": 0}, "on_each_pair's_order": {"agree": 2, "disagree": 0, "too_close_to_tell": 1}, "mean_difference": -0.433, "mean_absolute_difference_as_percent_of_the_mean_size": 1.6, "mean_absolute_difference_in_changes_between_members_as_percent_of_their_mean_size": 42.1}}}, {"quantity": "the permittivity between fields of ±1 MV/cm normal to the film", "methods_and_checks": ["DFT in VASP at 0 K, in small ordered cells, from structures that the learned potential PET-MAD proposed. Each functional has its own relaxations. For such cells it has no check against measurements."], "members": [{"member": "(001)", "r²SCAN+rVV10": 29.3, "PBEsol": 31.6, "LDA": 28.2}, {"member": "(110)", "r²SCAN+rVV10": 44.1, "PBEsol": 51.5, "LDA": 48.8}, {"member": "(111)", "r²SCAN+rVV10": 39.1, "PBEsol": 43.3, "LDA": 39.8}], "agreement": {"margin": 1.3, "all methods": {"on_each_member's_sign": {"agree": 3, "disagree": 0}, "on_each_pair's_order": {"agree": 3, "disagree": 0}}, "PBEsol against r²SCAN+rVV10": {"on_each_member's_sign": {"agree": 3, "disagree": 0}, "on_each_pair's_order": {"agree": 3, "disagree": 0}, "mean_difference": 4.63, "mean_absolute_difference_as_percent_of_the_mean_size": 12.4, "mean_absolute_difference_in_changes_between_members_as_percent_of_their_mean_size": 34.5}, "LDA against r²SCAN+rVV10": {"on_each_member's_sign": {"agree": 3, "disagree": 0}, "on_each_pair's_order": {"agree": 3, "disagree": 0}, "mean_difference": 1.43, "mean_absolute_difference_as_percent_of_the_mean_size": 5.8, "mean_absolute_difference_in_changes_between_members_as_percent_of_their_mean_size": 39.2}}}, {"quantity": "the gap, in eV", "methods_and_checks": ["DFT in VASP at 0 K, in small ordered cells, from structures that the learned potential PET-MAD proposed. Each functional has its own relaxations, but for the hybrids and any G₀W₀, which are on the r²SCAN+rVV10 structures. Of the checks against measurements that bear on such cells, HSE06 passed 1 and missed none, as the members' records say."], "members": [{"member": "(001)", "r²SCAN+rVV10": 4.58, "PBEsol": 4.02, "LDA": 4.04, "HSE06": 5.68, "dielectric-dependent hybrid": 6.09}, {"member": "(110)", "r²SCAN+rVV10": 4.53, "PBEsol": 3.96, "LDA": 3.99, "HSE06": 5.63, "dielectric-dependent hybrid": 6.04}, {"member": "(111)", "r²SCAN+rVV10": 4.49, "PBEsol": 3.93, "LDA": 3.95, "HSE06": 5.59, "dielectric-dependent hybrid": 6.0}], "agreement": {"margin": 0.02, "all methods": {"on_each_member's_sign": {"agree": 3, "disagree": 0}, "on_each_pair's_order": {"agree": 3, "disagree": 0}}, "PBEsol against r²SCAN+rVV10": {"on_each_member's_sign": {"agree": 3, "disagree": 0}, "on_each_pair's_order": {"agree": 3, "disagree": 0}, "mean_difference": -0.563, "mean_absolute_difference_as_percent_of_the_mean_size": 12.4, "mean_absolute_difference_in_changes_between_members_as_percent_of_their_mean_size": 11.1}, "LDA against r²SCAN+rVV10": {"on_each_member's_sign": {"agree": 3, "disagree": 0}, "on_each_pair's_order": {"agree": 3, "disagree": 0}, "mean_difference": -0.54, "mean_absolute_difference_as_percent_of_the_mean_size": 11.9, "mean_absolute_difference_in_changes_between_members_as_percent_of_their_mean_size": 0.0}, "HSE06 against r²SCAN+rVV10": {"on_each_member's_sign": {"agree": 3, "disagree": 0}, "on_each_pair's_order": {"agree": 3, "disagree": 0}, "mean_difference": 1.1, "mean_absolute_difference_as_percent_of_the_mean_size": 24.3, "mean_absolute_difference_in_changes_between_members_as_percent_of_their_mean_size": 0.0}, "dielectric-dependent hybrid against r²SCAN+rVV10": {"on_each_member's_sign": {"agree": 3, "disagree": 0}, "on_each_pair's_order": {"agree": 3, "disagree": 0}, "mean_difference": 1.51, "mean_absolute_difference_as_percent_of_the_mean_size": 33.3, "mean_absolute_difference_in_changes_between_members_as_percent_of_their_mean_size": 0.0}}}]}